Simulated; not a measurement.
{"formula": "Rb3CrF7", "space_group": "P4/mbm", "property": "shifts of the vibrations at Γ with pressure", "method": {"name": "harmonic modes at Γ, from force constants by displacements in r²SCAN+U, in cells with 2% less and more volume, with the shape and atoms relaxed, in the same magnetic order", "program": "The DFT code, with our own scripts for the modes and their slopes", "known_error": "We haven't tested a magnet's slopes against measurement, but in 14 insulators without moments, half of 62 measured slopes, all under 10 cm⁻¹ per GPa, were met within 0.4."}, "notes": ["A Grüneisen parameter is −d ln ν/d ln V, and a slope is that times the frequency over the bulk modulus, both at zero pressure and 0 K.", "Under 50 cm⁻¹ neither a Grüneisen parameter nor a slope counts as a value, since a small error in the forces can change them much.", "In our tests, two codes' Grüneisen parameters differed by up to 0.15 for lines above 170 cm⁻¹, and mostly by up to 0.4 for those from 90 to 150, and none under 90 was compared. For a line near 90 cm⁻¹ that pressure softens fast, they were −5.9 and −4.4.", "Polar modes are taken at their transverse frequencies.", "The remaining notes are on the crystal's structure and ground state.", "In our tests on five chlorides and bromides, the gap in r²SCAN with a U was up to 1.5 eV too narrow. We have tested no fluoride, whose gap may be several eV too narrow.", "r²SCAN+U can choose the wrong magnetic order, or give one to a crystal that really has none."], "caution": "Some of these results are doubtful; see the notes after them.", "structure": {"cell": {"a": 8.054, "c": 5.835}, "sites": [["Rb", "2a", 0, 0, 0], ["Rb", "4h", 0.1909, 0.6909, 0.5], ["Cr", "2d", 0, 0.5, 0], ["F", "2b", 0, 0, 0.5], ["F", "4g", 0.1632, 0.6632, 0], ["F", "8k", 0.3891, 0.8891, 0.2222]], "relaxed_in": "r²SCAN+U (U = 1 eV on Cr)", "starting_structure": "a measured one from the Crystallography Open Database"}, "values": {"highest_mode_slope_cm-1_per_GPa": 6.8, "highest_mode_gruneisen_parameter": 0.31, "least_gruneisen_parameter_of_modes_from_50_cm-1": 0.22, "modes": [{"frequency_cm-1": 44, "symmetry": "B1g", "allowed_in": "Raman", "gruneisen_parameter": null, "slope_cm-1_per_GPa": null, "kinetic_energy_and_motion": "Rb 75%, F 25%"}, {"frequency_cm-1": 47, "symmetry": "Eu", "allowed_in": "infrared", "gruneisen_parameter": null, "slope_cm-1_per_GPa": null, "kinetic_energy_and_motion": "Rb 78%, F 16%"}, {"frequency_cm-1": 51, "symmetry": "A2g", "allowed_in": "neither Raman nor infrared", "gruneisen_parameter": 6.3, "slope_cm-1_per_GPa": 10.8, "kinetic_energy_and_motion": "F 94%; turns CrF₆ groups"}, {"frequency_cm-1": 57, "symmetry": "Eu", "allowed_in": "infrared", "gruneisen_parameter": 4.6, "slope_cm-1_per_GPa": 8.8, "kinetic_energy_and_motion": "Rb 91%"}, {"frequency_cm-1": 62, "symmetry": "A1u", "allowed_in": "neither Raman nor infrared", "gruneisen_parameter": 0.8, "slope_cm-1_per_GPa": 1.8, "kinetic_energy_and_motion": "Rb 97%"}, {"frequency_cm-1": 69, "symmetry": "A2u", "allowed_in": "infrared", "gruneisen_parameter": 1.1, "slope_cm-1_per_GPa": 2.5, "kinetic_energy_and_motion": "Rb 82%"}, {"frequency_cm-1": 71, "symmetry": "B1g", "allowed_in": "Raman", "gruneisen_parameter": 5.0, "slope_cm-1_per_GPa": 12.1, "kinetic_energy_and_motion": "F 75%, Rb 25%; turns CrF₆ groups"}, {"frequency_cm-1": 73, "symmetry": "Eu", "allowed_in": "infrared", "gruneisen_parameter": 1.8, "slope_cm-1_per_GPa": 4.5, "kinetic_energy_and_motion": "Rb 89%"}, {"frequency_cm-1": 75, "symmetry": "Eg", "allowed_in": "Raman", "gruneisen_parameter": 3.2, "slope_cm-1_per_GPa": 8.2, "kinetic_energy_and_motion": "F 91%; turns CrF₆ groups"}, {"frequency_cm-1": 77, "symmetry": "B1u", "allowed_in": "neither Raman nor infrared", "gruneisen_parameter": 2.2, "slope_cm-1_per_GPa": 5.7, "kinetic_energy_and_motion": "Rb 60%, F 29%"}, {"frequency_cm-1": 90, "symmetry": "Eg", "allowed_in": "Raman", "gruneisen_parameter": 2.8, "slope_cm-1_per_GPa": 8.4, "kinetic_energy_and_motion": "Rb 54%, F 46%"}, {"frequency_cm-1": 91, "symmetry": "Eu", "allowed_in": "infrared", "gruneisen_parameter": 3.5, "slope_cm-1_per_GPa": 10.8, "kinetic_energy_and_motion": "F 56%, Cr 26%, Rb 19%; shifts CrF₆ groups"}, {"frequency_cm-1": 93, "symmetry": "A1g", "allowed_in": "Raman", "gruneisen_parameter": 2.5, "slope_cm-1_per_GPa": 8.0, "kinetic_energy_and_motion": "Rb 100%"}, {"frequency_cm-1": 95, "symmetry": "A2g", "allowed_in": "neither Raman nor infrared", "gruneisen_parameter": 2.2, "slope_cm-1_per_GPa": 7.0, "kinetic_energy_and_motion": "Rb 93%"}, {"frequency_cm-1": 106, "symmetry": "Eg", "allowed_in": "Raman", "gruneisen_parameter": 2.5, "slope_cm-1_per_GPa": 8.8, "kinetic_energy_and_motion": "F 63%, Rb 37%; turns CrF₆ groups"}, {"frequency_cm-1": 111, "symmetry": "B1u", "allowed_in": "neither Raman nor infrared", "gruneisen_parameter": 2.7, "slope_cm-1_per_GPa": 10.1, "kinetic_energy_and_motion": "F 44%, Rb 40%, Cr 17%; shifts CrF₆ groups"}, {"frequency_cm-1": 116, "symmetry": "Eu", "allowed_in": "infrared", "gruneisen_parameter": 3.0, "slope_cm-1_per_GPa": 11.8, "kinetic_energy_and_motion": "Rb 54%, F 35%"}, {"frequency_cm-1": 117, "symmetry": "A2u", "allowed_in": "infrared", "gruneisen_parameter": 2.3, "slope_cm-1_per_GPa": 9.2, "kinetic_energy_and_motion": "F 81%"}, {"frequency_cm-1": 119, "symmetry": "B2g", "allowed_in": "Raman", "gruneisen_parameter": 1.8, "slope_cm-1_per_GPa": 7.4, "kinetic_energy_and_motion": "Rb 100%"}, {"frequency_cm-1": 119, "symmetry": "A1u", "allowed_in": "neither Raman nor infrared", "gruneisen_parameter": 1.8, "slope_cm-1_per_GPa": 7.3, "kinetic_energy_and_motion": "F 98%"}, {"frequency_cm-1": 128, "symmetry": "A2u", "allowed_in": "infrared", "gruneisen_parameter": 1.9, "slope_cm-1_per_GPa": 8.3, "kinetic_energy_and_motion": "F 52%, Rb 45%"}, {"frequency_cm-1": 128, "symmetry": "Eu", "allowed_in": "infrared", "gruneisen_parameter": 2.5, "slope_cm-1_per_GPa": 11.0, "kinetic_energy_and_motion": "F 92%"}, {"frequency_cm-1": 158, "symmetry": "Eu", "allowed_in": "infrared", "gruneisen_parameter": 1.9, "slope_cm-1_per_GPa": 10.1, "kinetic_energy_and_motion": "F 96%"}, {"frequency_cm-1": 187, "symmetry": "Eu", "allowed_in": "infrared", "gruneisen_parameter": 1.02, "slope_cm-1_per_GPa": 6.5, "kinetic_energy_and_motion": "F 98%; bends CrF₆ groups"}, {"frequency_cm-1": 200, "symmetry": "B1u", "allowed_in": "neither Raman nor infrared", "gruneisen_parameter": 0.62, "slope_cm-1_per_GPa": 4.2, "kinetic_energy_and_motion": "F 98%; bends CrF₆ groups"}, {"frequency_cm-1": 210, "symmetry": "B2u", "allowed_in": "neither Raman nor infrared", "gruneisen_parameter": 0.45, "slope_cm-1_per_GPa": 3.2, "kinetic_energy_and_motion": "F 100%; bends CrF₆ groups"}, {"frequency_cm-1": 212, "symmetry": "A1u", "allowed_in": "neither Raman nor infrared", "gruneisen_parameter": 0.47, "slope_cm-1_per_GPa": 3.4, "kinetic_energy_and_motion": "F 100%; bends CrF₆ groups"}, {"frequency_cm-1": 213, "symmetry": "A2u", "allowed_in": "infrared", "gruneisen_parameter": 0.99, "slope_cm-1_per_GPa": 7.2, "kinetic_energy_and_motion": "F 96%; bends CrF₆ groups"}, {"frequency_cm-1": 269, "symmetry": "B1g", "allowed_in": "Raman", "gruneisen_parameter": 0.38, "slope_cm-1_per_GPa": 3.5, "kinetic_energy_and_motion": "F 100%; bends CrF₆ groups"}, {"frequency_cm-1": 277, "symmetry": "Eg", "allowed_in": "Raman", "gruneisen_parameter": 0.3, "slope_cm-1_per_GPa": 2.8, "kinetic_energy_and_motion": "F 100%; bends CrF₆ groups"}, {"frequency_cm-1": 283, "symmetry": "A2g", "allowed_in": "neither Raman nor infrared", "gruneisen_parameter": 0.44, "slope_cm-1_per_GPa": 4.2, "kinetic_energy_and_motion": "F 100%; bends CrF₆ groups"}, {"frequency_cm-1": 301, "symmetry": "Eu", "allowed_in": "infrared", "gruneisen_parameter": 0.23, "slope_cm-1_per_GPa": 2.4, "kinetic_energy_and_motion": "F 76%, Cr 24%; bends CrF₆ groups"}, {"frequency_cm-1": 316, "symmetry": "B2g", "allowed_in": "Raman", "gruneisen_parameter": 0.34, "slope_cm-1_per_GPa": 3.6, "kinetic_energy_and_motion": "F 100%; bends CrF₆ groups"}, {"frequency_cm-1": 317, "symmetry": "A1g", "allowed_in": "Raman", "gruneisen_parameter": 0.37, "slope_cm-1_per_GPa": 4.0, "kinetic_energy_and_motion": "F 100%; bends CrF₆ groups"}, {"frequency_cm-1": 320, "symmetry": "A2u", "allowed_in": "infrared", "gruneisen_parameter": 0.25, "slope_cm-1_per_GPa": 2.8, "kinetic_energy_and_motion": "F 72%, Cr 27%; bends CrF₆ groups"}, {"frequency_cm-1": 322, "symmetry": "B1u", "allowed_in": "neither Raman nor infrared", "gruneisen_parameter": 0.34, "slope_cm-1_per_GPa": 3.8, "kinetic_energy_and_motion": "F 73%, Cr 27%; bends CrF₆ groups"}, {"frequency_cm-1": 333, "symmetry": "Eu", "allowed_in": "infrared", "gruneisen_parameter": 0.22, "slope_cm-1_per_GPa": 2.5, "kinetic_energy_and_motion": "F 81%, Cr 19%; bends CrF₆ groups"}, {"frequency_cm-1": 498, "symmetry": "A1g", "allowed_in": "Raman", "gruneisen_parameter": 0.42, "slope_cm-1_per_GPa": 7.1, "kinetic_energy_and_motion": "F 100%; stretches Cr–F antisymmetrically"}, {"frequency_cm-1": 502, "symmetry": "Eg", "allowed_in": "Raman", "gruneisen_parameter": 0.44, "slope_cm-1_per_GPa": 7.5, "kinetic_energy_and_motion": "F 100%; stretches Cr–F antisymmetrically"}, {"frequency_cm-1": 512, "symmetry": "B2g", "allowed_in": "Raman", "gruneisen_parameter": 0.45, "slope_cm-1_per_GPa": 7.9, "kinetic_energy_and_motion": "F 100%; stretches Cr–F antisymmetrically"}, {"frequency_cm-1": 589, "symmetry": "Eu", "allowed_in": "infrared", "gruneisen_parameter": 0.3, "slope_cm-1_per_GPa": 5.9, "kinetic_energy_and_motion": "F 51%, Cr 49%; stretches Cr–F antisymmetrically"}, {"frequency_cm-1": 614, "symmetry": "B2g", "allowed_in": "Raman", "gruneisen_parameter": 0.31, "slope_cm-1_per_GPa": 6.5, "kinetic_energy_and_motion": "F 100%; stretches Cr–F symmetrically"}, {"frequency_cm-1": 615, "symmetry": "A1g", "allowed_in": "Raman", "gruneisen_parameter": 0.33, "slope_cm-1_per_GPa": 6.9, "kinetic_energy_and_motion": "F 100%; stretches Cr–F symmetrically"}, {"frequency_cm-1": 616, "symmetry": "A2u", "allowed_in": "infrared", "gruneisen_parameter": 0.31, "slope_cm-1_per_GPa": 6.6, "kinetic_energy_and_motion": "F 57%, Cr 43%; stretches Cr–F antisymmetrically"}, {"frequency_cm-1": 616, "symmetry": "B1u", "allowed_in": "neither Raman nor infrared", "gruneisen_parameter": 0.33, "slope_cm-1_per_GPa": 6.9, "kinetic_energy_and_motion": "F 57%, Cr 43%; stretches Cr–F antisymmetrically"}, {"frequency_cm-1": 645, "symmetry": "Eu", "allowed_in": "infrared", "gruneisen_parameter": 0.31, "slope_cm-1_per_GPa": 6.8, "kinetic_energy_and_motion": "F 56%, Cr 44%; stretches Cr–F antisymmetrically"}], "bulk_modulus_GPa": 29, "percent_change_of_axes_for_1_percent_of_volume": {"a": 0.41, "c": 0.19}}, "ground_state": {"method": "r²SCAN+U", "program": "dft", "energy_above_hull_meV_per_atom": 2, "magnetic_order": "antiferromagnetic", "kind_of_order_is_decided_in_this_method": false}, "notes_on_the_results": {"notes": ["Its harmonic spectrum, by frozen waves, has a mode of 21i cm⁻¹ at M, so the crystal may distort at 0 K, and all of this is for the undistorted structure.", "The remaining notes are on the crystal's structure and ground state.", "The magnetic order is undecided, since the lowest states are too close to rank with confidence."]}, "run_times": {"this_property": ["r²SCAN+U relaxation in a fixed cell, 5 runs (22 atoms, 175 k-points, spin-polarised): from 26 s (1 step) to 57 s (4 steps) on 16 vCPUs (AMD EPYC), summing to 3.1 min.", "r²SCAN+U finite-difference Γ-point phonons with their ground state, 4 runs (22 atoms, spin-polarised): from 10 min (72 k-points) to 53 min (216 k-points) on 16 vCPUs, summing to 2.4 h.", "Together these used 40 vCPU-hours."]}}